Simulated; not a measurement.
{"formula": "Ga2Cr4O9", "space_group": "P-3c1", "property": "magnetic ground state among collinear orders", "method": {"name": "r²SCAN+U (U = 1 eV on Cr)", "program": "dft", "known_error": "On oxides and halides with a U in our tests, it told rightly whether a magnet has a net moment or is an antiferromagnet in 158 of 184, missed measured ordered moments by 0.3 μB on average, and gave an order to 10 of 11 that really have none. Its competing phases and elements may have used any of our builds. Put on one zero, their energies agreed within 0.13 meV per atom in nine of ten, but about one magnetic run in fifty ended in another state."}, "notes": ["The moments are spins alone, and a site's is that within a sphere whose radius is about 0.4 of its atom's shortest bond.", "A label such as Cr1 counts that element's sites, in the structure's order.", "In our tests on oxides, the gap in r²SCAN with a U missed measured ones by 0.5 eV on average, and was about as often too wide as too narrow."], "caution": "Some of these results are doubtful; see the notes after them.", "structure": {"cell": {"a": 4.985, "c": 13.543}, "sites": [["Ga", "4c", 0, 0, 0.1478], ["Cr", "4d", "1/3", "2/3", 0.0139], ["Cr", "4d", "1/3", "2/3", 0.3167], ["O", "6f", 0.3031, 0, 0.25], ["O", "12g", 0.0284, 0.3601, 0.9165]], "relaxed_in": "r²SCAN+U (U = 1 eV on Cr)", "starting_structure": "a calculated one from the Alexandria database"}, "values": {"magnetic_order": "antiferromagnetic", "kind_of_order_is_decided_in_this_method": true, "net_moment_μB_per_formula_unit": 0.0, "site_moments_μB": {"Cr1": [2.41, -2.41], "Cr2": [2.44, -2.44]}, "list_of_orders": [{"order": "the ground state's order (spins opposed in all of the Cr1–Cr2 pairs at 2.71 Å, all of the Cr1–Cr1 pairs at 2.92 Å, none of the Cr2–Cr2 pairs at 3.39 Å, none of the Cr1–Cr2 pairs at 3.68 Å and none at 4.06 Å)", "energy_meV_per_magnetic_atom": -31}, {"order": "spins opposed in all of the Cr1–Cr2 pairs at 2.71 Å, all of the Cr1–Cr1 pairs at 2.92 Å, all of the Cr2–Cr2 pairs at 3.39 Å, none of the Cr1–Cr2 pairs at 3.68 Å and all at 4.06 Å", "energy_meV_per_magnetic_atom": -29}, {"order": "spins opposed in 3/4 of the Cr1–Cr2 pairs at 2.71 Å, all of the Cr1–Cr1 pairs at 2.92 Å, half of the Cr2–Cr2 pairs at 3.39 Å, 1/4 of the Cr1–Cr2 pairs at 3.68 Å and 3/4 at 4.06 Å", "energy_meV_per_magnetic_atom": -24}, {"order": "parallel spins", "energy_meV_per_magnetic_atom": 0}]}, "ground_state": {"method": "r²SCAN+U", "program": "dft", "energy_above_hull_meV_per_atom": 17}, "notes_on_the_results": {"notes": ["By their coarse meshes of k-points, the list's energies can be several meV off.", "Spins are opposed in all of the Cr1–Cr2 pairs at 2.67 Å and in all of the Cr1–Cr1 pairs at 2.90 Å.", "This is the lowest state found from 53 collinear starts. The list's distances and energies, per Cr, are from rougher runs with fewer k-points, on the structure relaxed from parallel spins. With the two compared states relaxed and with the full k-points, this state lies 35 meV per Cr below parallel spins. The list leaves out further states, from −24 up."]}}